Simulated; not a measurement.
{"formula": "K2TeO3", "space_group": "P-3", "property": "lattice thermal conductivity", "of": {"temperature_K": 600}, "method": {"name": "the phonons' Boltzmann equation with three-phonon, four-phonon and isotope scattering, and wave-like tunnelling between branches, on forces from r²SCAN", "program": "The DFT code, phono3py 4.13 and FourPhonon 1.3, with our own scripts for the force constants", "known_error": "In our tests near 300 K, some in PBEsol, crystals that were too anharmonic for this method or had imaginary modes came out at 0.3 to 4 times the measured value."}, "notes": ["An element's sites are numbered in the order in which the structure lists them.", "Wavevectors q are in the reciprocal axes of the conventional cell.", "The values leave out spin–orbit coupling.", "The remaining notes are on the crystal's structure and ground state.", "The gap in r²SCAN is typically 20 to 30% too narrow, by our tests."], "caution": "Some of these results are doubtful; see the notes after them.", "structure": {"cell": {"a": 6.293, "c": 7.045}, "sites": [["K", "1a", 0, 0, 0], ["K", "1b", 0, 0, 0.5], ["K", "2d", "1/3", "2/3", 0.1211], ["Te", "2d", "1/3", "2/3", 0.6419], ["O", "6g", 0.1058, 0.3792, 0.7635]], "relaxed_in": "r²SCAN", "starting_structure": "a measured one from the Crystallography Open Database"}, "values": {"conductivity_W_per_m_K": null}, "ground_state": {"method": "r²SCAN", "program": "dft", "energy_above_hull_meV_per_atom": 0, "magnetic_order": "none"}, "notes_on_the_results": {"notes": ["The conductivity isn't settled, since at 600 K the calculated widths of its phonons are on average 25.1% of their frequencies, counting none as over 100%, and we trust this perturbation theory only up to 8%. Without four-phonon scattering, whose calculated rates are unsure once they are so high, the mean width would be 7.6%. The fitted force constants give no imaginary phonon.", "The solution itself came to 0.59 W/(m K), as a mean over directions. That and the figures below may be far off, and count as no values. In our tests, crystals that were too anharmonic mostly came out at 0.4 to 0.9 times their measured conductivities, but CuI at 4 times. The force constants were fitted to the forces in 118 randomly displaced supercells, with Born charges found by perturbation theory with r²SCAN.", "By direction, the solution came to 0.66 W/(m K) in the plane of a and b, and 0.45 along c.", "The heat capacity is 1.95 MJ/(m³ K). In displacements as large as classical thermal motion's, the cubic forces are 29% of the harmonic ones. The strongest bonds set that figure, which says little of a loosely held atom. Over all the modes, most of which carry little heat, the phonons' widths are on average 25.1% of their frequencies, and would be 7.6% without four-phonon scattering. Four-phonon collisions make 42% of the scattering of those that carry the heat.", "Half of the heat is carried by phonons below 36 cm⁻¹, and nine tenths below 136, in a spectrum that reaches 772 and whose widest gap runs from 369 to 714. Half is carried by free paths of over 3.4 nm, in modes that hold 0.73% of the heat capacity. Half is carried by phonons that are faster than 1.9 km/s, and half by those that live longer than 1.5 ps. These medians follow whichever modes still carry the heat, so more scattering can raise them.", "By frequency, in steps of 50 cm⁻¹ from zero, the shares of the heat are 67, 20, 4, 3, 0, 0 and 4%, with 3% above 350. By branch, counted from the lowest at each wavevector, the first 6 carry 18, 27, 30, 3, 2 and 2%, and the other 30 together 17%.", "These are the 8 modes with the largest shares of the heat on this mesh of 729 wavevectors, each with its number of equivalent wavevectors, its frequency, speed and lifetime, and their joint share: branch 3 at q = (1/9, 0, 0), ×6, 27 cm⁻¹, 3.8 km/s, 4.4 ps, 8.0%; branch 2 at q = (1/9, 0, 0), ×6, 15 cm⁻¹, 2.1 km/s, 8.1 ps, 4.4%; branch 3 at q = (0, 1/9, 1/9), ×6, 31 cm⁻¹, 3.5 km/s, 2.5 ps, 3.0%; branch 3 at q = (0, 0, 1/9), ×2, 19 cm⁻¹, 3.5 km/s, 7.3 ps, 2.8%; branch 3 at q = (1/9, 0, 1/9), ×6, 30 cm⁻¹, 3.4 km/s, 2.4 ps, 2.8%; branch 2 at q = (0, 1/9, 1/9), ×6, 19 cm⁻¹, 2.2 km/s, 5.4 ps, 2.6%; branch 2 at q = (1/9, 0, 1/9), ×6, 19 cm⁻¹, 2.2 km/s, 4.8 ps, 2.4%; branch 1 at q = (1/9, 0, 0), ×6, 13 cm⁻¹, 1.9 km/s, 4.7 ps, 2.1%. The modes nearest Γ also stand for the longer waves that the mesh misses, so their shares, and those of the lowest frequencies, depend on the mesh. The four-phonon rates are sampled at random, so the lifetime and share of a mode that is scattered mostly that way can be far off.", "It would be 74% higher without four-phonon scattering, the same with one isotope of each element, and the same by relaxation times. Tunnelling between modes gives 63% of it, or 0.37 W/(m K), which is left out of the shares of the heat above. Our own correction for the longest sound waves, which phono3py's mesh samples poorly, gives 5% of the conductivity. In grains of 100 nm, whose walls scatter every phonon, it is 0.58 W/(m K), or 98% as much. That includes 0.37 W/(m K) of tunnelling, which was calculated again with the walls' scattering added to the modes' widths. Of the heat in those grains, tunnelling aside, half is carried below 39 cm⁻¹ and nine tenths below 146, and the lowest three branches carry 73%. With tunnelling, the conductivity within such a grain is 0.65 W/(m K) along a, 0.65 along b and 0.44 along c. Tunnelling isn't calculated again for the mean values without four-phonon scattering and with one isotope of each element, but is held at 0.37 W/(m K).", "By the fitted force constants, the lowest optical mode at Γ is 72 cm⁻¹, moving the atoms mostly perpendicular to c, with 70% of its kinetic energy on Te, 19% on O and 10% on K (10% on K3); and the lowest mode of the waves that double the cell, at M, is 30 cm⁻¹, moving the atoms mostly perpendicular to c, with 42% of its kinetic energy on K (29% on K3), 37% on O and 21% on Te. Under 40 cm⁻¹ the fit can be off by tens of cm⁻¹, and can hide a weak instability. A mode can be low because its atoms are heavy, so these shares needn't show which atom is held most loosely.", "At 600 K its phonons are strongly damped. Heat then also shifts their frequencies, which is left out, and can change the value by a third or more.", "A separate calculation of its harmonic spectrum, by frozen waves, found no imaginary mode at its own wavevectors."]}, "run_times": {"this_property": ["Drawing of randomly displaced supercells: 2 s on 4 vCPUs (Intel Xeon).", "r²SCAN single point, 62 runs: from 7 s (60 atoms, 4 k-points) to 16 s (60 atoms, 2×2×2 k-mesh) on 16 vCPUs, summing to 10 min.", "r²SCAN single point, 60 runs: from 13 s (36 atoms, 4 k-points) to 23 s (48 atoms, 4 k-points) on 4 vCPUs (AMD EPYC), summing to 18 min.", "r²SCAN DFPT permittivity and Born charges with their ground state (12 atoms, 4×4×4 k-mesh, further k-points of its own for the field's response): 9 s on 16 vCPUs (AMD EPYC).", "phono3py and FourPhonon, phonon Boltzmann transport with three-phonon scattering and randomly sampled four-phonon processes, after a fit of force constants to given forces (12 atoms, 729 three-phonon q-points): 8.4 min on 16 vCPUs (AMD EPYC).", "Together these used 6.2 vCPU-hours."]}}